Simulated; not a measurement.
{"formula": "La2PdAu4Ga3", "space_group": "P-4m2", "property": "optical response and colour of a metal", "method": {"name": "r²SCAN", "program": "dft", "known_error": "In our tests on 21 metals, its reflectance near 633 nm missed the measured one by 4 percentage points in the median, but by 19 to 28 in copper, TiN and AuAl₂, and in an earlier test by 38 in VN."}, "notes": ["The spectrum is that of independent particles, without local fields or spin–orbit coupling. The free electrons' damping isn't calculated, but taken as 0.1 eV. The transitions between bands are smeared by 0.1 eV, and their lifetimes, which would smooth peaks and dips, are left out.", "A reflectance is a flat surface's at normal incidence, and the colour is that of its mirror reflection in daylight. They and ε are means over polarisations. The film is free-standing and has that mean ε, and the sunlight is AM1.5G. The sphere is far smaller than the wavelength, and a value for a range is a mean over photon energy.", "r²SCAN puts the filled d bands of Au too high, so any transitions from them begin too low, in a true metal by some tenths of an eV. r²SCAN misplaces the f levels of La, so the transitions from or to them are unreliable.", "The lowest plasmon is taken as the first energy at which ε₁ rises through zero with an ε₂ under 2, or under 5 if that zero is sharp. The strongest peak of energy loss can lie far higher. Over 8 eV ε₁ often grazes zero, so the plasmon can be many eV wide, and another zero could have counted. Its energy hasn't been tested against measurement."], "values": {"unscreened_plasma_energy_of_free_electrons_eV": 4.56, "least_unscreened_plasma_energy_over_polarisations_eV": 3.33, "polarisation_of_plasmon_and_onset": "across c", "lowest_plasmon_eV": 11.37, "interband_onset_eV": null, "reflectance_percent": {"450 nm": 48, "550 nm": 55, "633 nm": 56, "650 nm": 58}, "permittivity_at_633_nm": {"ε1": -5.3, "ε2": 13}, "interband_ε2": {"0.5 eV": 87, "0.75 eV": 45, "1 eV": 34, "1.25 eV": 26, "1.5 eV": 21, "2 eV": 13, "3 eV": 8.3, "5 eV": 7.8}, "plasmonic_quality_−ε1/ε2_at_633_nm": 0.41, "colour_CIELAB": {"L*": 79, "a*": -2, "b*": 6, "C*": 7}, "sunlight_absorbed_by_an_opaque_piece_percent": 36, "daylight_through_a_10_nm_film_percent": 32, "width_of_hyperbolic_range_eV": 0.0, "absorption_of_a_small_sphere_in_water_um2_per_um3": {"400 to 700 nm": 25, "700 to 1350 nm": 5.1}, "mean_interband_ε2_from_800_to_2500_nm": 38}, "structure": {"cell": {"a": 4.411, "c": 10.765}, "sites": [["La", "2g", 0, 0.5, 0.244], ["Pd", "1a", 0, 0, 0], ["Au", "1c", 0.5, 0.5, 0.5], ["Au", "1d", 0, 0, 0.5], ["Au", "2g", 0, 0.5, 0.8591], ["Ga", "1b", 0.5, 0.5, 0], ["Ga", "2g", 0, 0.5, 0.6267]], "relaxed_in": "r²SCAN", "starting_structure": "a calculated one from the Alexandria database"}, "ground_state": {"method": "r²SCAN", "program": "dft", "energy_above_hull_meV_per_atom": 75, "magnetic_order": "none"}, "notes_on_the_results": {"notes": ["The free electrons' plasma energy is 4.56 eV (5.1 across c and 3.3 along c). The plasmon is given for light polarised across c, where the crystal conducts best. That polarisation's ε₁ first rises through zero at 3.33 eV, but with an ε₂ of 6.7 that is too damped to count as a plasmon. The lowest zero that is sharp, or has little loss, is the plasmon at 11.37 eV.", "For light polarised across c, the ε₂ of the transitions between bands is already over 1 at 0.3 eV, the lowest energy that is looked at, so no onset is given. A clear window, in which it stays under 1 just above the plasmon, is looked for only where the plasmon lies under 5 eV.", "At 633 nm, depending on the polarisation, it reflects 59% across c and 51% along c, a contrast of 8 points.", "The absorption of a small sphere of it in water has no strong, clear peak between 0.5 and 5 eV, but rises to 61 μm² per μm³ by 5 eV. The sphere's plasmon needs ε₁ near −3.5 and a small ε₂.", "From 2.79 eV to 3.89 eV, ε₁ is negative for one polarisation and positive for another, and that is the widest of several such stretches. But to count as hyperbolic it has to be larger in size than ε₂ in both, and no such range is 0.05 eV wide. Within that stretch it comes nearest at 3.16 eV, where ε is −1.3 + 7.0i across c and 1.8 + 9.7i along c."]}, "run_times": {"this_property": ["r²SCAN single point with independent-particle optics (10 atoms, 294 k-points, 147-point k-mesh for the optics, 170 bands, k·p interpolation between the k-points): 3.5 min on 4 vCPUs (Intel Xeon)."]}}